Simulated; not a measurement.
{"formula": "BiGa2Te4", "space_group": "I4/m", "property": "Bader charges", "method": {"name": "r²SCAN+rVV10, with Bader's analysis of the density", "program": "our DFT code", "known_error": "In our tests on over 100 crystals, our DFT code's and VASP's mean charges of an element differed by 0.01 e in the median, and by about 0.3 e at most, in perchlorates, where our DFT code's match a calculation with all the electrons."}, "notes": ["A Bader charge is not an oxidation state: in a salt it's usually smaller, and in an alloy it also counts how the atoms share the space.", "Our own script averages the atoms' charges, and gives any maximum of the density on a bond between two like atoms of a non-metal or metalloid to those atoms.", "The values leave out spin–orbit coupling.", "The remaining notes are on the crystal's structure and ground state.", "The ground state's two gaps alone don't show whether spin–orbit coupling has inverted the bands.", "Without spin–orbit coupling, the gap in r²SCAN+rVV10 of a compound of Pb, Bi or Po can be far wider than the real one, as it is in PbTe and Bi₂Te₃.", "With spin–orbit coupling a gap in r²SCAN+rVV10 is usually too narrow, unless the bands are inverted, so it needn't be nearer the real one than the gap without.", "r²SCAN+rVV10 can choose the wrong magnetic order, or give one to a crystal that really has none."], "caution": "The crystal's structure or ground state is in some doubt; see the notes after the results.", "values": {"mean_charges_e": {"Bi": 0.64, "Ga": 0.69, "Te": -0.5}, "mean_basin_volumes_Å3": {"Bi": 36.0, "Ga": 16.8, "Te": 39.5}}, "structure": {"cell": {"a": 8.193, "c": 6.784}, "sites": [["Bi", "2a", 0, 0, 0], ["Ga", "4d", 0, 0.5, 0.25], ["Te", "8h", 0.1868, 0.3377, 0]], "relaxed_in": "r²SCAN+rVV10", "starting_structure": "a calculated one from the Alexandria database"}, "ground_state": {"method": "r²SCAN+rVV10", "program": "our DFT code", "energy_above_hull_meV_per_atom": 82, "magnetic_order": "antiferromagnetic"}, "notes_on_the_results": {"notes": ["The remaining notes are on the crystal's structure and ground state.", "The crystal lies 82 meV per atom above another structure of this formula, one built by analogy with a form of BiGa₂Se₄, in space group P4/nnc.", "A non-collinear magnetic order, of which none was calculated, is likely to be lower."]}, "run_times": {"this_property": ["Our DFT code, r²SCAN+rVV10 single point with Bader charges (14 atoms, 180 k-points, spin-polarised): 1.8 min on 16 vCPUs (Intel Xeon)."]}}